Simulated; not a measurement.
{"series": "The ions of RuHClₙ, in the gas", "what_changes": "the number of Cl ligands, n", "about": "These values are gathered from the members' own records, and the series may have further members that aren't given here. A pair of members is compared in the methods that have both. The methods disagree on it if two put it in opposite orders, each by more than any stated margin, and it's otherwise too close to tell if one is within that margin. Signs are counted likewise. A percentage is null where the mean size is within the margin. Agreement between methods doesn't show that they're right.", "quantities": [{"quantity": "the vertical ionisation energy, in eV", "methods_and_checks": ["Single points in PySCF, in a triple-zeta basis with diffuse functions (quadruple zeta for CCSD(T)), on ωB97X-D3(BJ) structures, with a shared spin–orbit shift and, unless the value is vertical, zero-point energy. A member may never have been made. The check that follows covers only the members that are marked as within it. On 24 measured vertical ionisation energies of transition metals' compounds (d⁰ and d¹⁰ halides and oxides, metallocenes and two carbonyls), ωB97M-V is off by a mean of 0.22 eV (2.3%), which passes the limit of 5% that was set beforehand, as do its trends."], "members": [{"member": "RuH", "note": "The lowest state of RuH⁺ at the neutral's structure differs from the neutral's by more than one electron's orbital, so a spectrum's first strong band may be another's.", "ωB97M-V": 8.24, "PBE0-D3(BJ)": 8.27, "r²SCAN-D4": 8.33, "B2GP-PLYP-D3(BJ)": 8.2, "CCSD(T)": 8.16}, {"member": "RuHCl", "note": "The methods disagree on the spin of RuHCl: the triplet is lower in ωB97M-V, by up to 0.05 eV. The relaxed RuHCl is taken as the quintet in every method.", "ωB97M-V": 9.97, "PBE0-D3(BJ)": 9.71, "r²SCAN-D4": 9.54, "B2GP-PLYP-D3(BJ)": 9.78, "CCSD(T)": 9.74}, {"member": "RuHCl2", "ωB97M-V": 10.17, "PBE0-D3(BJ)": 9.88, "r²SCAN-D4": 9.66, "B2GP-PLYP-D3(BJ)": 9.91, "CCSD(T)": 9.97}, {"member": "RuHCl3", "note": "The methods disagree on the spin of RuHCl3: the triplet is lower in PBE0-D3(BJ) and r²SCAN-D4, by up to 0.04 eV. The relaxed RuHCl3 is taken as the singlet in every method.", "ωB97M-V": 9.71, "PBE0-D3(BJ)": 9.42, "r²SCAN-D4": 9.11, "B2GP-PLYP-D3(BJ)": 9.31, "CCSD(T)": 9.49}], "agreement": {"margin": 0.05, "all methods": {"on_each_member's_sign": {"agree": 4, "disagree": 0}, "on_each_pair's_order": {"agree": 6, "disagree": 0}}, "PBE0-D3(BJ) against ωB97M-V": {"on_each_member's_sign": {"agree": 4, "disagree": 0}, "on_each_pair's_order": {"agree": 6, "disagree": 0}, "mean_difference": -0.203, "mean_absolute_difference_as_percent_of_the_mean_size": 2.3, "mean_absolute_difference_in_changes_between_members_as_percent_of_their_mean_size": 16.4}, "r²SCAN-D4 against ωB97M-V": {"on_each_member's_sign": {"agree": 4, "disagree": 0}, "on_each_pair's_order": {"agree": 6, "disagree": 0}, "mean_difference": -0.363, "mean_absolute_difference_as_percent_of_the_mean_size": 4.3, "mean_absolute_difference_in_changes_between_members_as_percent_of_their_mean_size": 35.5}, "B2GP-PLYP-D3(BJ) against ωB97M-V": {"on_each_member's_sign": {"agree": 4, "disagree": 0}, "on_each_pair's_order": {"agree": 6, "disagree": 0}, "mean_difference": -0.223, "mean_absolute_difference_as_percent_of_the_mean_size": 2.3, "mean_absolute_difference_in_changes_between_members_as_percent_of_their_mean_size": 19.0}, "CCSD(T) against ωB97M-V": {"on_each_member's_sign": {"agree": 4, "disagree": 0}, "on_each_pair's_order": {"agree": 6, "disagree": 0}, "mean_difference": -0.183, "mean_absolute_difference_as_percent_of_the_mean_size": 1.9, "mean_absolute_difference_in_changes_between_members_as_percent_of_their_mean_size": 7.8}}}, {"quantity": "the adiabatic ionisation energy, in eV", "methods_and_checks": ["Single points in PySCF, in a triple-zeta basis with diffuse functions (quadruple zeta for CCSD(T)), on ωB97X-D3(BJ) structures, with a shared spin–orbit shift and, unless the value is vertical, zero-point energy. A member may never have been made. Each ion has the lowest form that any start reached. Other isomers weren't searched for, and may lie lower. The check that follows covers only the members that are marked as within it. On 23 measured adiabatic ionisation energies of transition metals' compounds (small oxides, carbonyls, Cp compounds and three monofluorides), ωB97M-V is off by a mean of 0.22 eV (2.9%), which passes the limit of 5% that was set beforehand, as do its trends."], "members": [{"member": "RuH", "note": "The methods disagree on the spin of RuH⁺: the triplet is lower in ωB97M-V, by up to 0.20 eV. The relaxed RuH⁺ is taken as the quintet in every method.", "ωB97M-V": 8.23, "PBE0-D3(BJ)": 8.27, "r²SCAN-D4": 8.33, "B2GP-PLYP-D3(BJ)": 8.19, "CCSD(T)": 8.15}, {"member": "RuHCl", "note": "The methods disagree on the spin of RuHCl: the triplet is lower in ωB97M-V, by up to 0.05 eV. The relaxed RuHCl is taken as the quintet in every method.", "ωB97M-V": 8.48, "PBE0-D3(BJ)": 8.44, "r²SCAN-D4": 8.36, "B2GP-PLYP-D3(BJ)": 8.43, "CCSD(T)": 8.5}, {"member": "RuHCl2", "ωB97M-V": 9.77, "PBE0-D3(BJ)": 9.65, "r²SCAN-D4": 9.45, "B2GP-PLYP-D3(BJ)": 9.54, "CCSD(T)": 9.71}, {"member": "RuHCl3", "note": "RuHCl3⁺ has 1 stretched or broken Ru–H bond (2.81 Å) and 1 new Cl–H contact at a bonding distance (1.30 Å). So this value isn't comparable with an intact ion's. The methods disagree on the spin of RuHCl3: the triplet is lower in PBE0-D3(BJ) and r²SCAN-D4, by up to 0.04 eV. The relaxed RuHCl3 is taken as the singlet in every method. The methods disagree on the spin of RuHCl3⁺: the quartet is lower in r²SCAN-D4 and B2GP-PLYP-D3(BJ), by up to 0.48 eV. The relaxed RuHCl3⁺ is taken as the doublet in every method. Its own record has more doubts.", "ωB97M-V": 9.31, "PBE0-D3(BJ)": 9.41, "r²SCAN-D4": 9.61, "B2GP-PLYP-D3(BJ)": 9.6, "CCSD(T)": 9.57}], "agreement": {"margin": 0.05, "all methods": {"on_each_member's_sign": {"agree": 4, "disagree": 0}, "on_each_pair's_order": {"agree": 4, "disagree": 1, "too_close_to_tell": 1}}, "PBE0-D3(BJ) against ωB97M-V": {"on_each_member's_sign": {"agree": 4, "disagree": 0}, "on_each_pair's_order": {"agree": 6, "disagree": 0}, "mean_difference": -0.005, "mean_absolute_difference_as_percent_of_the_mean_size": 0.8, "mean_absolute_difference_in_changes_between_members_as_percent_of_their_mean_size": 13.6}, "r²SCAN-D4 against ωB97M-V": {"on_each_member's_sign": {"agree": 4, "disagree": 0}, "on_each_pair's_order": {"agree": 4, "disagree": 1, "too_close_to_tell": 1}, "mean_difference": -0.01, "mean_absolute_difference_as_percent_of_the_mean_size": 2.3, "mean_absolute_difference_in_changes_between_members_as_percent_of_their_mean_size": 38.2}, "B2GP-PLYP-D3(BJ) against ωB97M-V": {"on_each_member's_sign": {"agree": 4, "disagree": 0}, "on_each_pair's_order": {"agree": 5, "disagree": 1}, "mean_difference": -0.0075, "mean_absolute_difference_as_percent_of_the_mean_size": 1.7, "mean_absolute_difference_in_changes_between_members_as_percent_of_their_mean_size": 28.8}, "CCSD(T) against ωB97M-V": {"on_each_member's_sign": {"agree": 4, "disagree": 0}, "on_each_pair's_order": {"agree": 6, "disagree": 0}, "mean_difference": 0.035, "mean_absolute_difference_as_percent_of_the_mean_size": 1.2, "mean_absolute_difference_in_changes_between_members_as_percent_of_their_mean_size": 20.2}}}, {"quantity": "the adiabatic electron affinity, in eV", "methods_and_checks": ["Single points in PySCF, in a triple-zeta basis with diffuse functions (quadruple zeta for CCSD(T)), on ωB97X-D3(BJ) structures, with a shared spin–orbit shift and, unless the value is vertical, zero-point energy. A member may never have been made. Each ion has the lowest form that any start reached. Other isomers weren't searched for, and may lie lower. The check that follows covers only the members that are marked as within it. On 36 measured adiabatic electron affinities of transition metals' compounds (mostly oxides and carbonyls, with only two halides), ωB97M-V is off by a mean of 0.20 eV (9.8%), which passes the limit of 12% that was set beforehand, as do its trends."], "members": [{"member": "RuH", "note": "In ωB97M-V, RuH⁻ is a mixture of spins (⟨S²⟩ is 2.32, against 2.00 for a pure triplet), and no energy is corrected for that.", "ωB97M-V": 0.66, "PBE0-D3(BJ)": 0.6, "r²SCAN-D4": 0.71, "B2GP-PLYP-D3(BJ)": 0.51, "CCSD(T)": 0.74}, {"member": "RuHCl", "note": "The methods disagree on the spin of RuHCl: the triplet is lower in ωB97M-V, by up to 0.05 eV. The relaxed RuHCl is taken as the quintet in every method.", "ωB97M-V": 2.36, "PBE0-D3(BJ)": 2.1, "r²SCAN-D4": 2.1, "B2GP-PLYP-D3(BJ)": 2.29, "CCSD(T)": 2.27}, {"member": "RuHCl2", "ωB97M-V": 2.7, "PBE0-D3(BJ)": 2.43, "r²SCAN-D4": 2.33, "B2GP-PLYP-D3(BJ)": 2.53, "CCSD(T)": 2.53}, {"member": "RuHCl3", "note": "The methods disagree on the spin of RuHCl3: the triplet is lower in PBE0-D3(BJ) and r²SCAN-D4, by up to 0.04 eV. The relaxed RuHCl3 is taken as the singlet in every method. The methods disagree on the spin of RuHCl3⁻: the quartet is lower in r²SCAN-D4, by up to 0.09 eV. The relaxed RuHCl3⁻ is taken as the doublet in every method. Its own record has more doubts.", "ωB97M-V": 3.53, "PBE0-D3(BJ)": 3.31, "r²SCAN-D4": 3.15, "B2GP-PLYP-D3(BJ)": 3.15, "CCSD(T)": 3.35}], "agreement": {"margin": 0.05, "all methods": {"on_each_member's_sign": {"agree": 4, "disagree": 0}, "on_each_pair's_order": {"agree": 6, "disagree": 0}}, "PBE0-D3(BJ) against ωB97M-V": {"on_each_member's_sign": {"agree": 4, "disagree": 0}, "on_each_pair's_order": {"agree": 6, "disagree": 0}, "mean_difference": -0.202, "mean_absolute_difference_as_percent_of_the_mean_size": 8.8, "mean_absolute_difference_in_changes_between_members_as_percent_of_their_mean_size": 7.5}, "r²SCAN-D4 against ωB97M-V": {"on_each_member's_sign": {"agree": 4, "disagree": 0}, "on_each_pair's_order": {"agree": 6, "disagree": 0}, "mean_difference": -0.24, "mean_absolute_difference_as_percent_of_the_mean_size": 11.5, "mean_absolute_difference_in_changes_between_members_as_percent_of_their_mean_size": 15.6}, "B2GP-PLYP-D3(BJ) against ωB97M-V": {"on_each_member's_sign": {"agree": 4, "disagree": 0}, "on_each_pair's_order": {"agree": 6, "disagree": 0}, "mean_difference": -0.193, "mean_absolute_difference_as_percent_of_the_mean_size": 8.3, "mean_absolute_difference_in_changes_between_members_as_percent_of_their_mean_size": 10.6}, "CCSD(T) against ωB97M-V": {"on_each_member's_sign": {"agree": 4, "disagree": 0}, "on_each_pair's_order": {"agree": 6, "disagree": 0}, "mean_difference": -0.09, "mean_absolute_difference_as_percent_of_the_mean_size": 5.6, "mean_absolute_difference_in_changes_between_members_as_percent_of_their_mean_size": 9.6}}}, {"quantity": "the peak of the total cross section for ionisation by electrons, in Å²", "methods_and_checks": ["The binary-encounter-Bethe (BEB) model, on PySCF's Hartree–Fock orbitals with its threshold moved to DFT's ionisation energy, or on G₀W₀'s levels from ωB97X-D3(BJ). Both have core potentials beyond Ne. On 1 measured peak cross section of a transition metal's compound, BEB on Hartree–Fock's levels is off by 0.30 Å² (2.0%), but that is too few to judge."], "members": [{"member": "RuH", "BEB on Hartree–Fock's levels": 6.95, "BEB on G₀W₀'s levels": 8.12}, {"member": "RuHCl", "note": "The methods disagree on the spin of RuHCl: the triplet is lower in ωB97M-V, by up to 0.05 eV. The relaxed RuHCl is taken as the quintet in every method.", "BEB on Hartree–Fock's levels": 8.47, "BEB on G₀W₀'s levels": 9.76}, {"member": "RuHCl2", "BEB on Hartree–Fock's levels": 11.0, "BEB on G₀W₀'s levels": 12.8}, {"member": "RuHCl3", "note": "The methods disagree on the spin of RuHCl3: the triplet is lower in PBE0-D3(BJ) and r²SCAN-D4, by up to 0.04 eV. The relaxed RuHCl3 is taken as the singlet in every method.", "BEB on Hartree–Fock's levels": 14.0, "BEB on G₀W₀'s levels": 16.1}], "agreement": {"BEB on G₀W₀'s levels against BEB on Hartree–Fock's levels": {"on_each_member's_sign": {"agree": 4, "disagree": 0}, "on_each_pair's_order": {"agree": 6, "disagree": 0}, "mean_difference": 1.59, "mean_absolute_difference_as_percent_of_the_mean_size": 15.7, "mean_absolute_difference_in_changes_between_members_as_percent_of_their_mean_size": 13.9}}}, {"quantity": "the mean static electronic polarisability, in Å³", "methods_and_checks": ["ωB97M-V without its VV10 term, in PySCF, with all electrons in x2c-TZVPPall and diffuse functions. The polarisability is the electronic part alone, from the dipole in small static fields. The check that follows covers only the members that are marked as within it. On 16 measured polarisabilities (of hydrides, halides, three metallocenes and OsO4), ωB97M-V is off by a mean of 0.31 Å³ (3.6%), which passes the limit of 6% that was set beforehand, as do its trends."], "members": [{"member": "RuH", "ωB97M-V": 7.02}, {"member": "RuHCl", "note": "The methods disagree on the spin of RuHCl: the triplet is lower in ωB97M-V, by up to 0.05 eV. The relaxed RuHCl is taken as the quintet in every method.", "ωB97M-V": 8.2}, {"member": "RuHCl2", "ωB97M-V": 10.2}, {"member": "RuHCl3", "note": "The methods disagree on the spin of RuHCl3: the triplet is lower in PBE0-D3(BJ) and r²SCAN-D4, by up to 0.04 eV. The relaxed RuHCl3 is taken as the singlet in every method.", "ωB97M-V": 12.8}]}]}